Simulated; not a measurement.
{"formula": "DyMnGe", "space_group": "Pnma", "property": "plasma frequency and Fermi velocity", "method": {"name": "r²SCAN", "program": "Our DFT code and BoltzTraP2 26.3.1", "known_error": "In our tests on 28 metals, its plasma frequencies missed the measured ones by 13% in the median and were mostly too high, most of all in the magnets Fe and FeSn, at 1.7 and 2.6 times the measured."}, "notes": ["BoltzTraP2 interpolated the bands from 385 irreducible k-points. The sums over the Fermi surface are at 300 K, without spin–orbit coupling. The plasma frequency is Drude's, unscreened. All electrons are taken to have one mean free path λ, which isn't calculated. Correlations that make electrons heavier are left out.", "These are the figures of the magnetic order that is given, and can change much with that order.", "The remaining notes are on the crystal's structure and ground state.", "Dy is calculated as trivalent, with its 4f electrons held in the core, so their moment and levels are left out. Its PAW file is pslibrary's, regenerated with an added f projector that was set by agreement with VASP.", "A non-collinear magnetic order, of which none was calculated, may be lower.", "r²SCAN can give a metal moments that are too large, or that the real one lacks, and can choose the wrong order.", "r²SCAN's large moments on Mn made several metals' volumes over 5% too large in our tests."], "structure": {"cell": {"a": 7.032, "b": 4.143, "c": 8.13}, "sites": [["Dy", "4c", 0.0222, 0.25, 0.1817], ["Mn", "4c", 0.1428, 0.25, 0.5614], ["Ge", "4c", 0.2737, 0.25, 0.8818]], "relaxed_in": "r²SCAN", "starting_structure": "a measured one from the Crystallography Open Database"}, "values": {"plasma_frequency_eV": 1.95, "rms_fermi_velocity_1e5_m_per_s": 1.8, "resistivity_times_mean_free_path_1e-16_ohm_m2": 25.0, "lowest_plasma_frequency_eV": 1.86, "highest_plasma_frequency_eV": 2.03, "resistivity_times_mean_free_path_along_best_axis_1e-16_ohm_m2": 23.4, "resistivity_times_mean_free_path_along_worst_axis_1e-16_ohm_m2": 28.4}, "ground_state": {"method": "r²SCAN", "program": "our DFT code", "energy_above_hull_meV_per_atom": 0, "magnetic_order_without_4f_moments": "antiferromagnetic"}, "notes_on_the_results": {"notes": ["The plasma frequency is 2.03 eV along c, 1.96 along b and 1.86 along a, with a root mean square of 1.95. On their own k-mesh, these sums have 0.88 states per eV and atom at the Fermi level.", "The resistivity times λ is 23.4 × 10⁻¹⁶ Ω m² along c, 23.8 along b and 28.4 along a, with a harmonic mean of 25.0."]}, "run_times": {"this_property": ["Our DFT code, r²SCAN single point with band energies, 5 runs (12 atoms, 360 k-points, spin-polarised): from 73 s (bands at 69 k-points) to 1.7 min (bands at 320 k-points) on 16 vCPUs (AMD EPYC), summing to 7.7 min.", "BoltzTraP2, band interpolation and Boltzmann transport, 3 runs (12 atoms, 10 bands): from 3 s (69 irreducible k-points) to 4 s (385 irreducible k-points) on 4 vCPUs, summing to 11 s.", "Together these used 2.1 vCPU-hours."]}}